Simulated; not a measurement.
{"formula": "Ca2PtZn", "space_group": "P2_1/m", "property": "electric field gradients and quadrupole couplings", "method": {"name": "r²SCAN", "program": "dft", "known_error": "These runs use's own PAW data, which differ from the ground state's."}, "notes": ["The gradients are for atoms at rest. Vzz is the tensor's principal value of largest size. A coupling is the size of eQVzz/h, for the isotope's tabulated quadrupole moment Q (Stone, IAEA, INDC(NDS)-0833, 2021). A site's number counts its element's sites in the structure's order.", "Spin–orbit coupling is left out, which can move the gradients at and beside Pt. In our tests it moved some heavy elements' by next to nothing, and Bi's in Bi₂Se₃ by over half.", "We haven't compared a gradient at Pt with measurement, so the known error doesn't cover it."], "caution": "Some of these results are doubtful; see the notes after them.", "values": {"sites": {"Ca1": {"Vzz_1e21_V_per_m2": -1.29, "asymmetry": 0.58, "isotope": "43Ca", "quadrupole_coupling_size_MHz": 1.27, "highest_NQR_line_MHz": 0.263}, "Ca2": {"Vzz_1e21_V_per_m2": 0.9, "asymmetry": 0.59, "isotope": "43Ca", "quadrupole_coupling_size_MHz": 0.888, "highest_NQR_line_MHz": 0.183}, "Pt": {"Vzz_1e21_V_per_m2": 12.5, "asymmetry": 0.7, "Vzz_axis": "at 86° to its shortest bond (to Zn)"}, "Zn": {"Vzz_1e21_V_per_m2": 6.94, "asymmetry": 0.67, "isotope": "67Zn", "quadrupole_coupling_size_MHz": 20.5, "highest_NQR_line_MHz": 5.72}}}, "structure": {"cell": {"a": 5.827, "b": 4.29, "c": 8.256, "beta": 109.31}, "sites": [["Ca", "2e", 0.1974, 0.25, 0.4224], ["Ca", "2e", 0.7296, 0.25, 0.9343], ["Pt", "2e", 0.1619, 0.25, 0.7806], ["Zn", "2e", 0.6462, 0.25, 0.2798]], "relaxed_in": "r²SCAN", "starting_structure": "a calculated one from the Open Quantum Materials Database"}, "ground_state": {"method": "r²SCAN", "program": "dft", "energy_above_hull_meV_per_atom": 0, "magnetic_order": "none"}, "notes_on_the_results": {"notes": ["By Löwdin's projections in the DFT code, Pt's d orbitals hold 9.28 electrons, and dxy + dx²−y² − (dxz + dyz)/2 − dz² is −0.02, with z along the axis of Vzz. These counts move charge from anions to cations, so they compare only between sites with like neighbours, and to about 0.03 electron. A positive imbalance makes Vzz more positive, but uneven p orbitals, which aren't counted, often outweigh it.", "The gradient at Pt is what is left of large parts that cancel.", "At Ca1, Ca2 and Zn, a coarser mesh of k-points may change the gradient by up to a quarter, or by 0.04 × 10²¹ V/m² where it is small."]}, "run_times": {"this_property": ["r²SCAN single point with electric field gradients (8 atoms, 2,100 k-points): 77 s on 16 vCPUs (Intel Xeon).", "r²SCAN single point with electric field gradients on a coarser k-mesh as a check (8 atoms, 968 k-points): 95 s on 4 vCPUs (Intel Xeon).", "r²SCAN single point (8 atoms, 480 k-points): 11 s on 16 vCPUs (AMD EPYC).", "Together these used 30 vCPU-minutes."]}}